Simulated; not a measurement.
{"conductor": "Mo (bcc)", "space_group": "Im-3m (229)", "shape": "a free-standing (111) film", "atoms_in_the_bare_cut's_repeat": "Mo25", "nominal_thickness_nm_at_r²SCAN's_lattice": 2.28, "series": ["The (111) films of Mo (bcc)"], "about": "The ballistic conductance counts the channels that are open along the current, with the atoms at rest. It's the most that this perfect periodic structure could pass, with ideal contacts, and isn't a resistivity: a real line conducts far less once it's longer than a mean free path, and roughness can scatter its surface's states most.", "method": "Plane-wave PAW DFT in VASP, in r²SCAN, PBEsol, RPBE and PBEsol+SOC, at 450 eV, with the datasets Mo_pv, about 15 Å of vacuum and no dipole correction. The structure is r²SCAN's, and in PBEsol and RPBE it's scaled evenly to that method's own bulk volume, without being relaxed again. PBEsol+SOC adds spin–orbit coupling to PBEsol's converged potential, without further self-consistency. The self-consistent run, which gives the work function, has a Gaussian smearing of 0.06 eV, and k-points that span 60 Å or more. In its fixed potential we took the bands and their slopes at 52 k-points in r²SCAN. Our own script then continued each level linearly across its cell of that mesh, found the chemical potential at 300 K, and averaged the number of open channels over the electrons' energies. The bulk's values are calculated likewise, along the same direction. The nominal thickness is that of a layer that holds the conductor's atoms at the bulk's mean volume for an atom. The excess energy is at 0 K, over as much of the bulk crystal as its atoms make. 1 fΩ m² is 10⁻¹⁵ Ω m², and one quantum is 77.5 µS.", "structure_found_by": "It's a flat cut through the crystal. It keeps r²SCAN's bulk lattice along its plane, in the shortest repeat. PBEsol relaxed all its atoms, both as cut and from a shaken start with no symmetry. The shaken one ended no lower, to within 8 meV, so r²SCAN then relaxed the other. Longer repeats and other packings weren't searched, so it needn't be the lowest form, and a real film might reconstruct or break up. r²SCAN's relaxation has 0.1 eV of smearing, and k-points that span 40 Å or more. With those it also tried a start with parallel moments and one with mixed signs. No moment of 0.1 μB stayed that lowers the cell by 3 meV, so the final runs start with no spin.", "tests": "Our sums gave free electrons' exact conductance within 1% in one, two and three dimensions, but they can miscount at a node or a small gap, usually upwards, unless the mesh there is very fine. Several metals' bulk conductances are within about 1% of those that a second code, our DFT code, gave by another method, and CoSi's and CuAl2's within 3%. A finer mesh moved most tested bulks' by at most about 1%. In seven films, of Cu, Ru, Mo, NiAl, MoP, CoSi and NbAs, a cutoff of 600 eV, 5 Å more vacuum, denser k-points or a finer mesh for the bands moved r²SCAN's conductance by at most 1.1%, its excess energy by 0.4% and its work function by 0.03 eV (0.7%). ", "lab_check": "The conductance hasn't been checked against measurements. The work functions missed our check, on 24 clean faces of ten elements, in films of 1.5 nm or more, against Derry, Kern and Worth's recommended values (as arXiv:1902.07811 quotes them). On average r²SCAN's were 0.28 eV (5.9%) off, PBEsol's 0.20 eV (4.2%) and RPBE's 0.41 eV (8.7%), mostly too low, where our mark was 5%. Their changes between faces were 38 to 43% off, against a mark of 35%, though about 89% had the right sign.", "results": {"r²SCAN": {"ballistic_conductance_along": {"[10-1]": {"in_quanta_of_2e2_over_h_per_nm_of_width": 14.1, "per_area_of_the_cross_section_per_fOhm_m2": 0.479, "the_bulk's_per_fOhm_m2": 1.15, "over_the_bulk's": 0.416, "quanta_with_the_chemical_potential_shifted_by_eV": {"-0.2": 16.5, "-0.1": 14.0, "+0.1": 14.0, "+0.2": 16.7}}, "[1-21]": {"in_quanta_of_2e2_over_h_per_nm_of_width": 13.9, "per_area_of_the_cross_section_per_fOhm_m2": 0.475, "the_bulk's_per_fOhm_m2": 1.19, "over_the_bulk's": 0.398, "quanta_with_the_chemical_potential_shifted_by_eV": {"-0.2": 16.2, "-0.1": 13.8, "+0.1": 13.9, "+0.2": 16.6}}}, "density_of_states_at_the_chemical_potential_per_eV_and_atom_of_the_conductor": 0.66, "the_bulk's_density_of_states": 0.543, "work_function_eV": 4.0, "excess_energy_eV_per_atom": 0.277, "excess_energy_per_nominal_surface_J_m2": 3.22}, "PBEsol": {"lengths_scaled_by": 0.992, "ballistic_conductance_along": {"[10-1]": {"in_quanta_of_2e2_over_h_per_nm_of_width": 15.5, "per_area_of_the_cross_section_per_fOhm_m2": 0.533, "the_bulk's_per_fOhm_m2": 1.23, "over_the_bulk's": 0.432, "quanta_with_the_chemical_potential_shifted_by_eV": {"-0.2": 16.9, "-0.1": 16.1, "+0.1": 14.6, "+0.2": 16.0}}, "[1-21]": {"in_quanta_of_2e2_over_h_per_nm_of_width": 15.3, "per_area_of_the_cross_section_per_fOhm_m2": 0.524, "the_bulk's_per_fOhm_m2": 1.28, "over_the_bulk's": 0.41, "quanta_with_the_chemical_potential_shifted_by_eV": {"-0.2": 16.9, "-0.1": 15.9, "+0.1": 14.2, "+0.2": 15.9}}}, "density_of_states_at_the_chemical_potential_per_eV_and_atom_of_the_conductor": 0.685, "the_bulk's_density_of_states": 0.584, "work_function_eV": 4.09, "excess_energy_eV_per_atom": 0.284, "excess_energy_per_nominal_surface_J_m2": 3.35}, "RPBE": {"lengths_scaled_by": 1.0062, "ballistic_conductance_along": {"[10-1]": {"in_quanta_of_2e2_over_h_per_nm_of_width": 14.3, "per_area_of_the_cross_section_per_fOhm_m2": 0.484, "the_bulk's_per_fOhm_m2": 1.17, "over_the_bulk's": 0.414, "quanta_with_the_chemical_potential_shifted_by_eV": {"-0.2": 16.7, "-0.1": 14.9, "+0.1": 14.9, "+0.2": 14.8}}, "[1-21]": {"in_quanta_of_2e2_over_h_per_nm_of_width": 14.3, "per_area_of_the_cross_section_per_fOhm_m2": 0.485, "the_bulk's_per_fOhm_m2": 1.21, "over_the_bulk's": 0.401, "quanta_with_the_chemical_potential_shifted_by_eV": {"-0.2": 16.4, "-0.1": 14.8, "+0.1": 14.9, "+0.2": 14.6}}}, "density_of_states_at_the_chemical_potential_per_eV_and_atom_of_the_conductor": 0.695, "the_bulk's_density_of_states": 0.602, "work_function_eV": 3.86, "excess_energy_eV_per_atom": 0.245, "excess_energy_per_nominal_surface_J_m2": 2.81}, "PBEsol+SOC": {"lengths_scaled_by": 0.992, "ballistic_conductance_along": {"[10-1]": {"in_quanta_of_2e2_over_h_per_nm_of_width": 14.7, "per_area_of_the_cross_section_per_fOhm_m2": 0.505, "the_bulk's_per_fOhm_m2": 1.22, "over_the_bulk's": 0.413, "quanta_with_the_chemical_potential_shifted_by_eV": {"-0.2": 15.8, "-0.1": 15.2, "+0.1": 13.4, "+0.2": 15.3}}, "[1-21]": {"in_quanta_of_2e2_over_h_per_nm_of_width": 14.5, "per_area_of_the_cross_section_per_fOhm_m2": 0.499, "the_bulk's_per_fOhm_m2": 1.27, "over_the_bulk's": 0.394, "quanta_with_the_chemical_potential_shifted_by_eV": {"-0.2": 15.8, "-0.1": 15.0, "+0.1": 13.2, "+0.2": 15.2}}}, "density_of_states_at_the_chemical_potential_per_eV_and_atom_of_the_conductor": 0.687, "the_bulk's_density_of_states": 0.583}}, "agreement_on_the_conductance_per_area": {"[10-1]": {"range_across_methods_as_percent_of_their_mean": 11, "it_is": "below the bulk's in every method"}, "[1-21]": {"range_across_methods_as_percent_of_their_mean": 10, "it_is": "below the bulk's in every method"}}, "inside_the_film": {"about": "In r²SCAN. The shares of the conductance along [10-1] weigh each state by its projections on the atoms' spheres, which favour d orbitals.", "layers": 25, "spacings_of_the_top_layers_in_the_bulk_and_here_A": [[0.91, 0.719], [0.911, 0.713], [0.911, 1.022]], "percent_of_the_conductance_by_layer_from_the_top": [["Mo", 5.2], ["Mo", 3.5], ["Mo", 5.1], ["Mo", 3.4], ["Mo", 3.3], ["Mo", 4.1], ["Mo", 3.2], ["Mo", 4.3], ["Mo", 3.5], ["Mo", 4.5], ["Mo", 3.8], ["Mo", 4.2], ["Mo", 4.0], ["Mo", 4.2], ["Mo", 3.8], ["Mo", 4.5], ["Mo", 3.5], ["Mo", 4.3], ["Mo", 3.2], ["Mo", 4.1], ["Mo", 3.3], ["Mo", 3.4], ["Mo", 5.1], ["Mo", 3.5], ["Mo", 5.2]]}, "structure_in_r²SCAN": {"repeat_A": [[4.4605, 0.0, 0.0], [2.2303, 3.8629, 0.0]], "currents'_directions": {"[10-1]": [1.0, 0.0, 0.0], "[1-21]": [0.0, -1.0, 0.0]}, "atoms_A": [["Mo", 0.0, 0.0, 7.795], ["Mo", 4.461, 2.575, 8.514], ["Mo", 2.23, 1.288, 9.227], ["Mo", 0.0, 0.0, 10.249], ["Mo", 4.461, 2.575, 11.132], ["Mo", 2.23, 1.288, 12.084], ["Mo", 0.0, 0.0, 12.992], ["Mo", 4.461, 2.575, 13.915], ["Mo", 2.23, 1.288, 14.812], ["Mo", 0.0, 0.0, 15.714], ["Mo", 4.461, 2.575, 16.619], ["Mo", 2.23, 1.288, 17.534], ["Mo", 0.0, 0.0, 18.45], ["Mo", 4.461, 2.575, 19.366], ["Mo", 2.23, 1.288, 20.281], ["Mo", 0.0, 0.0, 21.186], ["Mo", 4.461, 2.575, 22.088], ["Mo", 2.23, 1.288, 22.985], ["Mo", 0.0, 0.0, 23.908], ["Mo", 4.461, 2.575, 24.816], ["Mo", 2.23, 1.288, 25.768], ["Mo", 0.0, 0.0, 26.651], ["Mo", 4.461, 2.575, 27.673], ["Mo", 2.23, 1.288, 28.386], ["Mo", 0.0, 0.0, 29.105]]}, "run_times": ["r²SCAN relaxation of a bulk crystal, in VASP, 2 runs (1 atoms): 13 to 24 s each on 16 vCPUs (AMD EPYC).", "r²SCAN bands of a bulk crystal, in VASP (1 atoms): 185 s on 16 vCPUs (AMD EPYC).", "PBEsol relaxation of a bulk crystal, in VASP, 2 runs (1 atoms): 6 to 12 s each on 16 vCPUs (AMD EPYC).", "PBEsol bands of a bulk crystal, in VASP (1 atoms): 104 s on 16 vCPUs (AMD EPYC).", "RPBE relaxation of a bulk crystal, in VASP, 2 runs (1 atoms): 9 to 10 s each on 16 vCPUs (AMD EPYC).", "RPBE bands of a bulk crystal, in VASP (1 atoms): 79 s on 16 vCPUs (AMD EPYC).", "PBEsol bands with spin–orbit coupling of a bulk crystal, in VASP (1 atoms): 336 s on 16 vCPUs (AMD EPYC).", "PBEsol relaxation of a film, in VASP, 2 runs (25 atoms): 1,493 to 4,957 s each on 32 vCPUs (AMD EPYC).", "r²SCAN relaxation of a film, in VASP (25 atoms): 3,084 s on 32 vCPUs (AMD EPYC).", "r²SCAN single point of a film, in VASP, 2 runs (25 atoms): 1,178 to 1,892 s each on 32 vCPUs (AMD EPYC, Intel Xeon).", "r²SCAN bands of a film, in VASP (25 atoms): 2,699 s on 32 vCPUs (AMD EPYC).", "r²SCAN single point of a bulk crystal, in VASP (1 atoms): 40 s on 16 vCPUs (AMD EPYC).", "PBEsol bands of a film, in VASP (25 atoms): 931 s on 32 vCPUs (Intel Xeon).", "PBEsol single point of a bulk crystal, in VASP (1 atoms): 35 s on 16 vCPUs (AMD EPYC).", "RPBE bands of a film, in VASP (25 atoms): 1,467 s on 32 vCPUs (AMD EPYC).", "RPBE single point of a bulk crystal, in VASP (1 atoms): 20 s on 16 vCPUs (AMD EPYC).", "PBEsol bands with spin–orbit coupling of a film, in VASP (25 atoms): 5,680 s on 32 vCPUs (AMD EPYC)."]}